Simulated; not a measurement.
{"material": "amorphous SiO₂/largely crystalline HfO₂ with an oxide layer of 75% Sn and 25% Ga", "family": "dipole layers between amorphous silica and largely crystalline hafnia", "design": {"dopant": "Sn", "codopant": "Ga", "share": 25}, "added_cations_1e14_per_cm2": {"Ga": 1.81, "Sn": 5.44}, "method": "Learned potentials made this structure. NEP89 quenched the two films, and PET-MAD relaxed them, and then, with every mass set to 25 u, melted the middle of the stack at 5000 K, held it at 3200 K for 4.5 ps, cooled it to 1400 K in 9 ps and then to 100 K, and relaxed it. r²SCAN at 500 eV (PAW, Γ point, dipole correction) then relaxed it for up to 12 steps, towards 0.12 eV/Å. Atoms tagged 0 stayed where the potentials put them, and those tagged 2 moved as one body. The undoped stacks' and crystalline oxides' values were calculated beforehand in the DFT code, with the same PAW files. A threshold shift is the vacuum step of a blank, which is the same stack with a layer of HfO₂, less this stack's.", "check_against_measurements": "This method missed its check: for six elements, differences between mean shifts were 0.32 V off, where 0.25 was allowed and predicting no change gives 0.44. That supports a large change's direction, and not its size. The other quantities are unchecked. No measured shift was compared for Ga. No measured shift was compared for Sn.", "limits": "There is no silicon channel, gate metal or fixed charge, and the layer was put at the interface by hand. The potentials have no explicit long-range electrostatics. PET-MAD's energies favour large dipoles more than r²SCAN's do, so it probably exaggerates differences between layers. The slab's free faces can set its gap. The melt's height is fixed by an assumed volume for each oxide, which the added thickness mostly repeats.", "note": "This is one small glass. Its step scatters from glass to glass by 0.6 to 1.2 V, depending on the layer, so only the mean of many is a prediction. A state's shares are as the DFT code divides it among the atoms, and another division would give other shares.", "zero_of_the_shifts": "The blank only adds HfO₂ to HfO₂, which should shift nothing, yet its vacuum step lies 0.26 ± 0.05 V from that of the stack with no layer, for an unknown cause. So the zero of these shifts is unsure by about that much, and those from the blank were mostly more negative than the measured ones.", "threshold_shift_of_all_cells_V": {"mean": 0.114, "standard_error": 0.069, "cells": 120, "mean_from_the_stack_with_no_layer": 0.375}, "r2SCAN": {"vacuum_step_hafnia_less_silica_eV": -1.248, "slab_gap_eV": 2.377, "highest_filled_state_shares": {"O": 0.95, "Si": 0.0, "Hf": 0.05, "Sn": 0.0, "Ga": 0.0}, "lowest_empty_state_shares": {"O": 0.53, "Si": 0.02, "Hf": 0.03, "Sn": 0.41, "Ga": 0.01}, "threshold_shift_V": -0.117, "largest_force_left_eV_per_angstrom": 0.074, "dopants": {"Ga": {"effective_coordination_number": 3.92, "oxygen_bond_angstrom": 1.857, "share_of_its_oxygens_on_Si": 0.25, "share_of_its_oxygens_on_Hf": 0.62}, "Sn": {"effective_coordination_number": 5.03, "oxygen_bond_angstrom": 2.037, "share_of_its_oxygens_on_Si": 0.3, "share_of_its_oxygens_on_Hf": 0.57}}, "Si_O_Si_bridges": 44, "oxygens_on_one_Si": 9, "O_O_bonds": 0}, "structure_from_the_learned_potentials": {"cell_angstrom": [10.5, 10.5, 29.0], "elements": "O O O O O Si Si O Si Si Si Si O O O O O O Si O O O Si O Si Si O Si Si O O O O O O Si O O O O Si O O O O Si Si Si O O O Si Si Si O O O O O O O Si O O O Si O O Si Si O O Hf O O O Hf Hf O O O O Hf O O Hf O O Hf O Hf O O O Hf O O O O O Hf Hf O O O O O O O Hf O O O O O O O Hf Hf Hf Hf O O O O O Hf O O Hf Hf O O Hf Hf O O Hf Hf O Hf Hf O O O O O Sn O Sn O O Sn O Sn O O O Sn O Ga Ga O Sn O O O", "tags": "00011101110100101100001110110011101000110001010010101100001001111000111112211211212111211122221112222112222221121112112221112222221211211211122111111111111111111111111", "positions_angstrom": [[0.65, 7.372, 8.625], [7.923, 1.244, 8.854], [8.606, 9.774, 5.841], [9.197, 1.384, 11.831], [1.966, 0.078, 11.895], [7.537, 6.909, 10.08], [7.054, 9.508, 6.283], [6.292, 7.593, 10.888], [8.158, 2.822, 9.2], [4.821, 7.716, 11.652], [3.577, 5.791, 7.216], [1.619, 0.214, 13.499], [9.646, 9.429, 8.148], [1.666, 3.479, 5.289], [8.902, 7.792, 10.141], [0.365, 2.667, 7.387], [0.246, 3.681, 12.43], [1.881, 5.055, 11.19], [6.63, 6.561, 7.019], [2.725, 1.775, 6.91], [2.504, 6.864, 6.616], [7.392, 6.573, 8.463], [4.488, 3.222, 11.726], [0.971, 1.922, 10.707], [7.254, 4.17, 11.567], [6.426, 0.661, 8.591], [5.677, 0.289, 9.919], [10.158, 2.58, 11.298], [10.016, 9.482, 6.58], [9.395, 3.806, 5.516], [9.46, 3.3, 10.039], [7.78, 5.562, 10.967], [4.548, 9.33, 11.686], [0.58, 0.2, 6.397], [6.707, 0.183, 12.441], [1.262, 1.297, 7.4], [8.175, 3.65, 7.829], [7.003, 2.709, 5.59], [6.985, 3.193, 10.281], [3.856, 6.776, 10.724], [0.353, 3.848, 6.24], [1.536, 0.612, 8.829], [5.041, 6.431, 7.307], [4.584, 1.626, 11.661], [3.737, 4.37, 6.47], [3.585, 6.503, 14.331], [5.783, 1.675, 5.899], [3.136, 2.977, 5.905], [8.164, 3.67, 12.838], [4.432, 2.27, 5.172], [0.197, 1.056, 13.884], [7.929, 3.869, 6.242], [3.16, 5.373, 10.244], [1.238, 0.346, 10.44], [6.676, 9.743, 7.856], [6.801, 7.912, 6.114], [5.627, 1.62, 7.533], [6.175, 0.134, 5.457], [4.583, 7.208, 13.202], [0.434, 5.36, 6.857], [0.163, 8.031, 6.164], [10.144, 8.467, 9.342], [0.346, 9.476, 10.402], [5.776, 4.095, 12.296], [1.344, 9.235, 14.042], [0.928, 6.899, 7.07], [2.892, 5.455, 8.647], [7.207, 5.324, 6.132], [5.409, 0.213, 11.505], [1.808, 4.485, 12.779], [4.119, 4.04, 10.382], [2.296, 5.878, 13.538], [10.204, 2.618, 18.52], [1.561, 0.19, 21.815], [10.305, 8.295, 23.825], [6.796, 6.59, 20.233], [6.765, 7.786, 18.398], [3.308, 1.606, 22.299], [1.72, 9.068, 17.491], [10.488, 9.377, 19.648], [6.81, 0.236, 23.77], [5.094, 8.856, 18.13], [10.306, 6.855, 22.302], [8.533, 8.674, 18.288], [1.515, 3.66, 14.409], [8.628, 5.326, 19.616], [5.057, 7.969, 22.012], [8.248, 1.746, 14.588], [1.593, 0.102, 19.702], [8.315, 3.507, 18.869], [5.058, 9.442, 23.4], [8.568, 5.441, 21.816], [3.307, 0.237, 23.772], [8.554, 7.967, 22.014], [3.492, 2.561, 18.491], [3.382, 1.299, 20.198], [5.376, 3.507, 19.04], [6.804, 8.295, 23.828], [5.057, 2.721, 22.008], [6.809, 5.486, 23.771], [5.058, 4.192, 23.399], [1.465, 5.259, 19.658], [1.074, 4.152, 17.891], [10.31, 5.486, 23.775], [3.308, 5.487, 23.773], [3.308, 8.297, 23.826], [8.568, 0.189, 21.816], [1.56, 5.439, 21.816], [10.31, 0.235, 23.773], [10.44, 7.872, 18.25], [7.224, 5.279, 14.806], [8.558, 2.718, 22.013], [3.398, 6.695, 20.097], [9.451, 6.01, 17.829], [10.335, 4.085, 20.011], [1.557, 7.968, 22.015], [1.574, 1.56, 18.333], [3.284, 7.845, 18.282], [3.306, 6.857, 22.301], [6.805, 6.856, 22.302], [1.558, 9.442, 23.401], [6.881, 5.603, 18.246], [5.208, 2.32, 14.214], [3.19, 9.327, 19.706], [5.062, 0.194, 21.815], [10.309, 3.045, 23.823], [8.558, 9.441, 23.401], [6.806, 3.046, 23.824], [1.56, 2.718, 22.012], [1.56, 4.191, 23.4], [8.554, 10.348, 19.684], [3.31, 3.046, 23.825], [6.793, 9.274, 19.931], [5.016, 5.343, 19.652], [6.807, 1.608, 22.3], [10.254, 6.687, 20.13], [8.537, 1.111, 18.095], [8.561, 4.191, 23.4], [5.072, 10.36, 19.691], [6.829, 1.286, 20.124], [10.037, 2.942, 14.365], [10.309, 1.605, 22.299], [5.059, 5.442, 21.814], [3.156, 4.176, 19.686], [4.424, 5.288, 15.064], [9.877, 3.121, 16.348], [10.282, 7.943, 16.159], [8.677, 7.161, 15.132], [4.61, 6.279, 17.828], [6.817, 2.319, 18.251], [3.211, 3.505, 12.743], [2.775, 0.946, 14.329], [8.484, 0.18, 13.3], [10.246, 1.326, 20.164], [3.373, 2.765, 14.768], [6.511, 3.402, 16.5], [3.045, 7.475, 15.556], [9.926, 5.504, 14.962], [6.854, 3.28, 14.457], [5.082, 1.147, 18.126], [10.455, 4.935, 16.639], [1.51, 8.523, 15.659], [1.607, 6.65, 18.199], [5.98, 5.477, 16.396], [3.464, 3.076, 16.651], [7.027, 7.387, 16.32], [8.55, 8.774, 13.883]]}, "structure_after_r2SCAN": {"cell_angstrom": [10.5, 10.5, 29.0], "elements": "O O O O O Si Si O Si Si Si Si O O O O O O Si O O O Si O Si Si O Si Si O O O O O O Si O O O O Si O O O O Si Si Si O O O Si Si Si O O O O O O O Si O O O Si O O Si Si O O Hf O O O Hf Hf O O O O Hf O O Hf O O Hf O Hf O O O Hf O O O O O Hf Hf O O O O O O O Hf O O O O O O O Hf Hf Hf Hf O O O O O Hf O O Hf Hf O O Hf Hf O O Hf Hf O Hf Hf O O O O O Sn O Sn O O Sn O Sn O O O Sn O Ga Ga O Sn O O O", "tags": "00011101110100101100001110110011101000110001010010101100001001111000111112211211212111211122221112222112222221121112112221112222221211211211122111111111111111111111111", "positions_angstrom": [[0.65, 7.372, 8.625], [7.923, 1.244, 8.854], [8.606, 9.774, 5.841], [9.237, 1.413, 11.732], [2.079, 0.125, 11.807], [7.548, 6.946, 10.061], [7.054, 9.508, 6.283], [6.302, 7.646, 10.846], [8.164, 2.82, 9.183], [4.831, 7.78, 11.592], [3.577, 5.791, 7.216], [1.666, 0.216, 13.391], [9.646, 9.429, 8.148], [1.666, 3.479, 5.289], [8.91, 7.823, 10.136], [0.365, 2.667, 7.387], [0.263, 3.74, 12.336], [1.922, 5.1, 11.17], [6.63, 6.561, 7.019], [2.725, 1.775, 6.91], [2.504, 6.864, 6.616], [7.392, 6.573, 8.463], [4.534, 3.279, 11.681], [1.024, 1.955, 10.687], [7.291, 4.208, 11.525], [6.426, 0.661, 8.591], [5.632, 0.294, 9.884], [10.2, 2.621, 11.221], [10.016, 9.482, 6.58], [9.395, 3.806, 5.516], [9.484, 3.322, 9.971], [7.8, 5.609, 10.955], [4.558, 9.384, 11.681], [0.58, 0.2, 6.397], [6.737, 0.245, 12.36], [1.262, 1.297, 7.4], [8.175, 3.65, 7.829], [7.003, 2.709, 5.59], [7.0, 3.226, 10.254], [3.86, 6.856, 10.657], [0.353, 3.848, 6.24], [1.536, 0.612, 8.829], [5.041, 6.431, 7.307], [4.612, 1.688, 11.611], [3.737, 4.37, 6.47], [3.615, 6.568, 14.257], [5.783, 1.675, 5.899], [3.136, 2.977, 5.905], [8.222, 3.662, 12.757], [4.432, 2.27, 5.172], [0.255, 1.062, 13.758], [7.929, 3.869, 6.242], [3.193, 5.429, 10.228], [1.26, 0.366, 10.418], [6.676, 9.743, 7.856], [6.801, 7.912, 6.114], [5.627, 1.62, 7.533], [6.175, 0.134, 5.457], [4.601, 7.255, 13.124], [0.434, 5.36, 6.857], [0.163, 8.031, 6.164], [10.162, 8.483, 9.345], [0.361, 9.496, 10.409], [5.825, 4.131, 12.278], [1.39, 9.21, 13.835], [0.928, 6.899, 7.07], [2.892, 5.455, 8.647], [7.207, 5.324, 6.132], [5.409, 0.261, 11.474], [1.831, 4.524, 12.745], [4.186, 4.122, 10.355], [2.311, 5.912, 13.522], [10.259, 2.749, 18.282], [1.602, 0.322, 21.544], [10.346, 8.427, 23.554], [6.823, 6.733, 19.965], [6.788, 7.919, 18.146], [3.349, 1.738, 22.027], [1.718, 9.212, 17.266], [10.524, 9.499, 19.408], [6.85, 0.368, 23.498], [5.134, 9.006, 17.848], [10.347, 6.987, 22.03], [8.566, 8.785, 18.047], [1.53, 3.646, 14.306], [8.671, 5.446, 19.356], [5.097, 8.101, 21.74], [8.282, 1.734, 14.475], [1.63, 0.219, 19.427], [8.361, 3.611, 18.676], [5.098, 9.574, 23.129], [8.609, 5.573, 21.544], [3.348, 0.369, 23.5], [8.595, 8.099, 21.742], [3.548, 2.696, 18.287], [3.419, 1.412, 19.934], [5.437, 3.638, 18.834], [6.844, 8.427, 23.556], [5.098, 2.852, 21.737], [6.85, 5.617, 23.499], [5.098, 4.324, 23.127], [1.518, 5.402, 19.388], [1.143, 4.278, 17.625], [10.351, 5.618, 23.504], [3.348, 5.619, 23.502], [3.349, 8.429, 23.554], [8.609, 0.321, 21.544], [1.6, 5.571, 21.545], [10.35, 0.367, 23.502], [10.465, 7.995, 18.021], [7.293, 5.331, 14.6], [8.599, 2.85, 21.742], [3.435, 6.828, 19.816], [9.508, 6.111, 17.564], [10.401, 4.218, 19.747], [1.598, 8.1, 21.743], [1.627, 1.694, 18.072], [3.333, 7.974, 17.987], [3.347, 6.989, 22.029], [6.846, 6.988, 22.03], [1.599, 9.574, 23.129], [6.974, 5.718, 17.999], [5.25, 2.308, 14.125], [3.229, 9.451, 19.422], [5.103, 0.325, 21.544], [10.35, 3.177, 23.551], [8.599, 9.573, 23.129], [6.847, 3.178, 23.553], [1.601, 2.85, 21.74], [1.601, 4.323, 23.129], [8.603, 10.456, 19.43], [3.351, 3.178, 23.553], [6.824, 9.401, 19.668], [5.058, 5.477, 19.414], [6.848, 1.74, 22.028], [10.297, 6.815, 19.858], [8.587, 1.223, 17.845], [8.602, 4.323, 23.128], [5.1, 10.472, 19.427], [6.873, 1.401, 19.872], [10.046, 2.948, 14.212], [10.35, 1.736, 22.027], [5.1, 5.574, 21.543], [3.206, 4.318, 19.444], [4.493, 5.385, 14.952], [9.861, 3.253, 16.152], [10.279, 8.051, 15.931], [8.727, 7.188, 14.904], [4.722, 6.443, 17.6], [6.871, 2.429, 18.051], [3.256, 3.554, 12.694], [2.81, 0.892, 14.294], [8.523, 0.197, 13.174], [10.295, 1.448, 19.896], [3.402, 2.72, 14.644], [6.584, 3.511, 16.329], [3.09, 7.575, 15.467], [10.001, 5.601, 14.709], [6.887, 3.29, 14.34], [5.127, 1.284, 17.879], [10.528, 5.054, 16.385], [1.517, 8.588, 15.483], [1.649, 6.786, 17.925], [6.076, 5.586, 16.185], [3.546, 3.256, 16.46], [7.086, 7.489, 16.064], [8.596, 8.788, 13.649]]}, "run_times": ["melt and quench of 2 cells with the learned potential PET-MAD, 64 runs (167 atoms): 2,105 to 6,058 s each on 4 vCPUs (AMD EPYC, Intel Xeon).", "r²SCAN relaxation, 128 runs (167 atoms): 113 to 1,350 s each on 16 vCPUs (AMD EPYC, Intel Xeon).", "HSE06 single point, 4 runs (167 atoms): 551 to 1,048 s each on 16 vCPUs (Intel Xeon)."]}